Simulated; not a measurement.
{"material": "amorphous Sb₂₉Ge₁₀Se₆₁", "nominal_atomic_percent": {"Ge": 10.0, "Sb": 29.0, "Se": 61.0}, "how_its_cells_were_made": "A learned potential (a NEP) cooled 6 melts of about 100 atoms (starting temperature 1200 K) at 0.7 K/ps, under 0.3 GPa, and another, PET-MAD, annealed them. VASP, in r²SCAN+rVV10 without spin, then relaxed each glass's atoms and volume at 0 K. The melts were cooled under a load, which was chosen to bring six trial glasses near their measured densities. So fast a quench leaves more disorder than a real glass has, and the composition may really crystallise or unmix.", "cell": "Number 6 of 6. One cell's values scatter about the glass's.", "atoms_in_the_cell": {"Ge": 10, "Sb": 30, "Se": 62}, "structure": {"method": "A learned potential's quench, last relaxed in r²SCAN+rVV10 by our DFT code.", "cubic_cell_side_angstrom": 14.639, "positions_angstrom": {"Ge": [[5.13, 1.88, 0.51], [14.58, 2.4, 5.4], [12.47, 13.8, 6.02], [13.29, 3.17, 2.08], [6.98, 8.29, 7.59], [7.31, 2.57, 7.14], [12.52, 10.73, 3.9], [6.72, 0.85, 3.72], [3.04, 10.58, 7.3], [14.0, 4.41, 8.3]], "Sb": [[11.12, 8.64, 6.17], [4.98, 8.96, 1.34], [3.6, 1.39, 11.76], [7.9, 12.15, 11.88], [14.56, 6.35, 14.06], [11.57, 1.41, 13.19], [0.82, 2.43, 11.23], [7.17, 8.38, 13.56], [6.88, 11.01, 5.51], [10.98, 6.93, 12.85], [8.38, 5.71, 5.43], [10.14, 3.48, 9.64], [6.16, 12.79, 1.06], [2.04, 8.43, 10.73], [10.22, 0.99, 2.61], [10.79, 10.2, 9.39], [13.8, 7.78, 10.26], [10.03, 8.04, 1.84], [1.58, 7.7, 3.05], [2.55, 6.73, 8.39], [12.43, 11.62, 14.3], [1.51, 12.91, 10.1], [6.51, 5.09, 9.55], [2.19, 14.0, 6.36], [8.49, 4.72, 0.38], [2.19, 3.92, 3.02], [1.85, 10.92, 0.83], [10.0, 14.23, 8.4], [3.85, 5.37, 13.07], [0.74, 14.12, 13.94]], "Se": [[12.69, 4.46, 10.24], [1.36, 5.81, 11.92], [7.75, 6.71, 1.92], [2.11, 3.31, 5.57], [10.42, 7.89, 10.37], [12.22, 12.75, 8.09], [10.26, 10.61, 4.64], [6.8, 10.33, 2.48], [10.49, 12.03, 11.31], [5.67, 4.31, 7.19], [12.85, 3.76, 6.26], [14.46, 1.41, 3.22], [7.03, 9.78, 11.37], [13.13, 9.97, 1.74], [1.0, 11.75, 6.82], [3.5, 10.59, 9.59], [0.19, 11.65, 13.11], [1.32, 3.14, 8.76], [13.47, 2.92, 14.37], [4.42, 11.9, 5.84], [6.48, 8.45, 5.27], [2.89, 8.39, 6.43], [10.4, 0.21, 5.79], [6.32, 0.34, 13.93], [3.11, 14.46, 8.72], [8.81, 6.78, 7.79], [13.43, 10.21, 9.53], [3.0, 13.43, 12.23], [13.35, 12.93, 4.01], [2.03, 13.37, 1.51], [5.83, 4.17, 0.56], [7.72, 1.83, 9.31], [8.17, 2.55, 3.05], [3.54, 6.09, 3.57], [14.49, 5.11, 2.82], [7.85, 13.53, 3.06], [14.37, 0.54, 6.92], [4.2, 10.78, 14.23], [5.44, 7.49, 9.22], [2.92, 2.14, 14.18], [12.83, 13.96, 0.58], [9.91, 9.05, 13.91], [13.37, 8.41, 12.98], [3.14, 9.81, 3.15], [13.53, 9.09, 5.26], [1.94, 7.61, 0.44], [4.27, 4.29, 10.68], [4.57, 1.13, 2.75], [14.56, 6.65, 7.63], [11.23, 3.4, 3.11], [8.12, 6.07, 12.71], [9.56, 1.34, 0.12], [8.28, 11.89, 14.42], [9.91, 3.27, 12.24], [9.37, 3.44, 6.31], [6.43, 0.61, 6.08], [10.75, 6.56, 4.61], [7.47, 10.54, 8.07], [4.66, 7.7, 12.53], [11.31, 6.05, 0.89], [11.56, 1.35, 9.36], [14.35, 0.11, 10.96]]}}, "density": {"method": "The volume that VASP's r²SCAN+rVV10 gave after the learned potential's quench.", "known_error": "It was about 4% under the measured density in 32 chalcogenide glasses and films.", "g_per_cm3": 4.91}, "thermal_conductivity": {"method": "Calculated by the harmonic theory of Allen and Feldman, in r²SCAN+rVV10 without spin, by our plane-wave PAW DFT code. That relaxed the cell's atoms again at its volume, to 0.003 eV/Å, and found its force constants by perturbation theory, at 300 eV and Γ. They were interpolated to 4×4×4 wavevectors, with the long-ranged forces of the Born charges. A mode's diffusivity sums its couplings to the others by the heat flux, and we gave that sum's delta function a Gaussian's standard deviation of 0.35 meV, which is four spacings of the lower half of the modes. The modes have Bose–Einstein statistics, and the structure is frozen at every temperature. Anharmonicity, the long free paths of sound waves, any electrons' heat and a film's interfaces are left out.", "known_error": "It usually reads low, and it failed its check on changes. For about 35 chalcogenide glasses and films at room temperature, it gave a median of about 0.75 of the measured value, and 0.6 to 1.15 for eight in ten. Most bulk selenides read about 0.7, as did Ge₂Sb₂Te₅, the best-measured film, while one laboratory's films and two Te-rich glasses mostly read high. It followed the changes among bulk Ge–Ga–Se glasses, but among like tellurides it did worse than assuming none. Other temperatures are unchecked, and many such glasses soften or crystallise below 600 K.", "at_300_k_w_per_m_k": 0.159, "along_x_y_and_z_at_300_k_w_per_m_k": [0.148, 0.172, 0.159], "by_temperature_w_per_m_k": {"100 K": 0.144, "150 K": 0.153, "200 K": 0.156, "250 K": 0.158, "300 K": 0.159, "400 K": 0.16, "500 K": 0.161, "600 K": 0.161}}, "dielectric_response": {"method": "Perturbation theory in r²SCAN+rVV10 by our DFT code, on one shifted k-point, with the ions' part from the harmonic modes at Γ. One soft mode can dominate that part in a cell.", "known_error": "These weren't checked against measurements, and defect levels in a quenched cell's gap can inflate them. In 99 chalcogenide cells the electronic constant was a median 6% above that of a method in VASP, and the static one 9%. In this cell, the program warned that the k-points may be too few for this response.", "electronic_dielectric_constant": 9.32, "static_dielectric_constant": 21.3, "mean_born_charges_e": {"Ge": 2.72, "Sb": 3.01, "Se": -1.89}}, "run_times": ["r²SCAN+rVV10 relaxation, perturbation theory with a field and Allen–Feldman sums in our DFT code (102 atoms): 1,102 s on 16 vCPUs (AMD EPYC)."]}